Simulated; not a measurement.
{"formula": "Al2O3", "space_group": "R-3c", "property": "point defect", "of": {"defect": "Sb on Al's site"}, "method": {"name": "r²SCAN supercell at one k-point, searched from several starting structures in PBEsol, corrected for its size, and set against HSE06's band edges, with the energies of the states that are stable or nearly so from a larger supercell of 190 atoms", "program": "VASP 6.6.1, with our DFT code for the band edges and the permittivity, and pydefect 0.10.1 for the correction", "known_error": "This sort of defect wasn't checked systematically, but donors' levels deeper than 0.1 eV were 0.4 eV from measured ones on average, and anion vacancies' 0.6 eV; formation energies were 0.5 eV off for Schottky and Frenkel pairs, nearly all in halides, and a like calculation of neutral oxygen vacancies was 0.8 eV off; those tests had no larger supercell."}, "notes": ["Charges from +2 to −4 were calculated, in a supercell of 80 atoms whose images lie 9.5 Å apart. There, at one mean-value k-point, away from Γ, VASP relaxed 33 defect structures with PBEsol, and then, with r²SCAN, the best at each charge that the defect held. A relaxation stops, often at its first step in the second functional, once it is predicted to gain under 4 meV more in the first or 8 meV in the second, and that gain is counted. One that runs out of steps may have up to 50 meV left. The size correction (after Kumagai and Oba) uses a static permittivity of 9.3 to 11.3 by axis.", "The remaining notes are on the crystal's structure and ground state.", "The gap in r²SCAN is typically 20 to 30% too narrow, by our tests."], "caution": "Some of these results are doubtful; see the notes after them.", "values": {"host_band_gap_eV": 8.09, "stable_charges": [2, 0, -1, -2], "further_charges_may_be_stable": true, "transition_levels": [{"charges": "+2/0", "above_valence_band_eV": 4.24, "below_conduction_band_eV": 3.86}, {"charges": "0/-1", "above_valence_band_eV": 6.98, "below_conduction_band_eV": 1.12}, {"charges": "-1/-2", "above_valence_band_eV": 7.2, "below_conduction_band_eV": 0.89}], "formation_energy_with_fermi_level_at_valence_band_top_eV": {"+2": -4.29, "+1": 0.0, "0": 4.18, "-1": 11.16, "-2": 18.36, "-3": 27.34}, "formation_energy_with_fermi_level_in_mid_gap_eV": 3.81, "growth_for_these_energies": {"favours_the_defect": "most", "chemical_potentials_from_elements_at_0_K_eV": {"Sb": 0.0, "Al": -4.66}, "in_equilibrium_with": ["solid Al₄Sb₂O₉ (structure by analogy)"]}, "unpaired_electrons": {"+2": 0, "0": 0, "-1": 1, "-2": 0}, "capture_of_a_carrier": {"charge_before": 0, "captures": "hole", "zero_phonon_line_eV": 4.18, "relaxation_energy_eV": 1.33, "mean_phonon_energy_meV": 76, "huang_rhys_factor": 17.4, "classical_barrier_to_nonradiative_capture_eV": 1.52, "emission_peak_if_radiative_eV": 2.85, "emission_width_at_300_K_eV": 0.79}}, "structure": {"cell": {"a": 4.759, "c": 12.995}, "sites": [["Al", "12c", 0, 0, 0.1481], ["O", "18e", 0.3064, 0, 0.25]], "relaxed_in": "r²SCAN", "starting_structure": "a measured one from the Crystallography Open Database"}, "ground_state": {"method": "r²SCAN", "program": "our DFT code", "energy_above_hull_meV_per_atom": 0, "magnetic_order": "none"}, "notes_on_the_results": {"notes": ["Aligned by the mean electrostatic potential, HSE06's valence-band top lies 0.89 eV below r²SCAN's, and its conduction-band bottom 0.05 eV above r²SCAN's, whose gap is 7.16 eV with the supercell's settings. Unless it is said below, a deep level stays put while those edges move, so its depth changes by that edge's shift.", "With r²SCAN, VASP also relaxed the states that are stable or nearly so in a larger supercell, of 190 atoms whose images lie 12.7 Å apart, and corrected them likewise. That changed their energies by −0.02 eV at +2, −0.04 eV at +1, −0.15 eV at 0, −0.22 eV at −1 and −0.37 eV at −2. The results include those changes, while the structures, the relaxation that follows a capture and any other state's energy are the first cell's. Counting from the valence-band top, the first cell alone gave (+2/0) at 4.30 eV; (0/−1) at 7.05 eV; (−1/−2) at 7.35 eV. A still larger cell might move (−1/−2) by up to as much again, either way.", "The level (+2/0) takes more than one electron at once, but there the charge +1 lies 0.05 eV higher, so near that a negative U isn't shown.", "At a charge of +2, it has 6 O at 1.92 to 2.00 Å, where Al had 6 O at 1.86 to 1.97 Å. At a charge of 0, it has 6 O at 2.10 to 2.26 Å, where Al had 6 O at 1.86 to 1.97 Å, and lies 0.3 Å off the site. At a charge of −1, with one unpaired electron and 61% of the atoms' spin on one Sb, it has 3 O at 2.07 Å, where Al had 6 O at 1.86 to 1.97 Å (of which 3 O are now 2.60 Å away), and lies 0.6 Å off the site. At a charge of −2, it has 3 O at 2.08 Å, where Al had 6 O at 1.86 to 1.97 Å (of which 3 O are now 2.79 Å away), and lies 0.8 Å off the site.", "At a charge of 0 the defect can capture a hole from the valence-band top, which frees 4.18 eV. The atoms then move, by 2.0 amu^½ Å in mass-weighted distance, and give 1.33 eV to phonons, so the emission peaks at 2.85 eV. Of that relaxation, 0.47 eV is the correction for the cell's size, mostly for the ions' polarisation beyond it. The motion and its forces are only those within the cell. By the forces that set off that motion, the phonons' mean energy is 76 meV, and so the Huang–Rhys factor is 17. That makes the band 0.75 eV wide at half its height in the cold, and 0.79 eV at 300 K. The two states' parabolas cross 1.5 eV up, which is the classical barrier to capture without light. Any error in HSE06's gap passes into these energies. This capture is at the level (+1/0), 4.18 eV above the valence-band top and 3.91 eV below the conduction-band bottom. That isn't among the levels above, since the state at a charge of +1 misses being stable by 0.05 eV where it comes nearest. In that state, with one unpaired electron and 80% of the atoms' spin on one Sb and three O, it has 6 O at 2.02 to 2.11 Å, where Al had 6 O at 1.86 to 1.97 Å. Stiff modes rule the phonons' mean energy, so the Huang–Rhys factor is a lower bound. The hole is taken from its band's edge, though by this method it first traps itself in this crystal, by 0.81 eV, which would lower the zero-phonon line by as much. In our tests in GaN, this method's emission peaks were 0.15 to 0.9 eV too low.", "With the Fermi level at the valence-band top, the formation energy is 35.84 eV at a charge of −4. By these runs that charge is never stable, and in a larger cell the defect may not keep it.", "O₂ is taken as no richer than at 1000 K and 1 bar, and all else is at 0 K. With the Fermi level less than 2.14 eV above the valence-band top its energy is below zero, so it would form until it had pushed the Fermi level back.", "The charge −1 is stable by only 0.11 eV, which is within this method's error, so it may not be stable at all. Only the nearest neighbours are listed, so longer bonds may be left out. HSE06 often makes so wide a gap too narrow, by a few tenths of an eV or, in the widest, by over 2 eV, so levels may lie further from one edge or both than is given, and one just inside the true gap may be missed. The edges' error also passes into the formation energies of charged states, and of those with a shallow or localised carrier.", "The functionals r²SCAN and HSE06 agree that this defect can turn positive (a donor level) or negative (an acceptor level), and that it is stable at a charge of +2, 0, −1 and −2. A level counts here however deep it is, and needn't dope the crystal. Further charges may be stable in r²SCAN. Of the levels that can be compared, (−1/−2) differs most: r²SCAN and HSE06 put it 89% and 86% of the way up their gaps, and differ by 3% of the gap. These results aren't independent: the hybrid starts from r²SCAN's structures and spins and tries no other charge, and r²SCAN takes HSE06's band edges. The defect wasn't calculated in DD-RSH-CAM.", "Across a series of dopants on Al's site in this crystal, r²SCAN, HSE06 and DD-RSH-CAM agree on the trend of the levels that all three give as values. Among 5 dopants, 13 pairs of those levels have the same charges and lie at least 5% of the gap apart in some functional, and all three put 13 of these pairs in the same order. That leaves out any level that one of them doesn't settle, on which they may agree less. On whether a dopant can turn positive, negative, both or neither anywhere in the gap, they agree for 6 of the 6 whose stable charges all three give."]}, "run_times": {"this_property": ["Our DFT code, r²SCAN single point (10 atoms, 100 k-points): 6 s on 4 vCPUs (Intel Xeon).", "Our DFT code, HSE06 single point with band energies (10 atoms, 4×4×4 k-mesh, bands at 1 k-point): 9 s on 16 vCPUs (AMD EPYC).", "Our DFT code, r²SCAN single point with band energies (10 atoms, 6×6×6 k-mesh, bands at 4 k-points): 5 s on 4 vCPUs (Intel Xeon).", "Our DFT code, r²SCAN DFPT Γ-point phonons, permittivity and Born charges with their ground state (10 atoms, 100 k-points, further k-points of its own for the field's response): 9 s on 16 vCPUs (AMD EPYC).", "pydefect, finite-size charge corrections, 38 runs: 2 to 4 s each on 4 vCPUs (AMD EPYC), summing to 1.9 min.", "Its runs, timed or not, include those on the perfect crystal, and any on an element, but not those behind its hull of competing phases."]}}